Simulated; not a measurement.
{"formula": "CaCuF4", "space_group": "I4/mcm", "property": "surface energy and band edges", "of": {"face": "(1 0 1)", "terminations": ["F, with Cu at 0.24 Å beneath it as cut", "F, with Ca at 0.27 Å beneath it as cut"]}, "method": {"name": "r²SCAN on a slab, with HSE06 for the band edges that are marked so", "program": "dft", "known_error": "Magnets with a gap are untested, and on ten faces of other crystals ionisation energies were on average 0.8 eV too low in r²SCAN and 0.4 eV off in HSE06, and up to 1.7 and 1.1 too low."}, "notes": ["The slab was started in the crystal's magnetic order, and no other was tried at the face.", "The band edges are the crystal's own, and leave out the face's states in the gap, which either side may hold.", "The moments are sizes, for each element's outermost atoms, however deep those lie. Each is within a sphere whose radius is about 0.4 of its atom's shortest bond, so a change in that bond at the face changes the value by that alone.", "The cut breaks 12.8 Ca–F (2.35 Å) and 3.2 Cu–F (1.89 Å) bonds per nm², for the two new faces together.", "The slab's two sides differ, so its energy and stress are their means, and any pair of numbers is in the order of the terminations.", "The slab's atoms weren't shaken in DFT, so any distortion that orders the orbitals at the face may have been missed. In our tests with a U on six faces whose ions have a choice of orbitals, shaking lowered two surface energies, by 12 and 23%.", "The slab is bare and stoichiometric. A learned potential (PET-OMat) chose its cut and starting positions, from which r²SCAN relaxed it, with its middle held. A reconstruction may have been missed.", "The remaining notes are on the crystal's structure and ground state.", "r²SCAN can choose the wrong magnetic order, or give one to a crystal that really has none."], "caution": "The crystal's structure or ground state is in some doubt; see the notes after the results.", "values": {"mean_surface_energy_J_per_m2": 0.72, "ionisation_energy_eV": [7.48, 6.24], "electron_affinity_eV": [5.14, 3.9], "ionisation_energy_hse06_eV": [9.28, 8.1], "electron_affinity_hse06_eV": [3.66, 2.48], "empty_surface_states_below_conduction_bottom_eV": 0.29, "mean_tensile_surface_stress_averaged_over_directions_N_per_m": 0.1, "outer_atoms_move_out_from_slab_middle_A": [{"F": 0.0}, {"F": 0.0}], "moment_within_spheres_of_topmost_atoms_μB": [{"Cu": 0.74}, {"Cu": 0.77}], "their_moment_within_spheres_in_the_crystal_μB": [{"Cu": 0.77}, {"Cu": 0.77}]}, "structure": {"cell": {"a": 5.388, "c": 10.293}, "sites": [["Ca", "4a", 0, 0, 0.25], ["Cu", "4d", 0, 0.5, 0], ["F", "16l", 0.1787, 0.6787, 0.1278]], "relaxed_in": "r²SCAN", "starting_structure": "a measured one from the Crystallography Open Database", "slab": {"atoms": 120, "thickness_A": 23.9, "surface_cell": {"a": 5.39, "b": 11.62, "gamma": 90.0}}}, "ground_state": {"method": "r²SCAN", "program": "dft", "energy_above_hull_meV_per_atom": 0, "magnetic_order": "antiferromagnetic"}, "notes_on_the_results": {"notes": ["Relaxing forms new Cu–F bonds of 2.03 Å in place of severed ones.", "The remaining notes are on the crystal's structure and ground state.", "Without a U, the gap in r²SCAN of a compound with moments on an open d shell can be several times too narrow."]}, "run_times": {"this_property": ["The learned potential PET-OMat, first guess at the structure, which DFT may not use (24 atoms): 13 s on 4 vCPUs (AMD EPYC).", "The learned potential PET-OMat, screening and relaxations of candidate slabs, 4 runs: from 71 s (at most 96 atoms, 1 face) to 8.2 min (at most 200 atoms, 4 faces) on 16 vCPUs (AMD EPYC), summing to 17 min.", "r²SCAN relaxation in a fixed cell, 6 runs (spin-polarised, cell with vacuum): from 17 s (24 atoms, 9 k-points, 4 steps) to 1.8 min (120 atoms, 6 k-points, 5 steps) on 16 vCPUs, summing to 5.1 min.", "r²SCAN single point, 8 runs (spin-polarised, cell with vacuum): from 25 s (72 atoms, 6 k-points) to 2.7 min (120 atoms, 8 k-points) on 16 vCPUs, summing to 9.3 min.", "r²SCAN single point, 5 runs (24 atoms, spin-polarised): from 15 s (48 k-points) to 42 s (16 k-points, cell with vacuum) on 4 vCPUs (Intel Xeon), summing to 2.6 min.", "r²SCAN single point with band energies, 3 runs (spin-polarised, cell with vacuum): from 41 s (48 atoms, 16 k-points, bands at 17 k-points) to 17 min (120 atoms, 8 k-points, bands at 22 k-points) on 16 vCPUs, summing to 24 min.", "r²SCAN single point with band energies (24 atoms, 32 k-points, bands at 1 k-point, spin-polarised): 26 s on 4 vCPUs (Intel Xeon).", "HSE06 single point, 4 runs (spin-polarised): from 27 s (24 atoms, 32 k-points) to 5.3 min (48 atoms, 6 k-points, cell with vacuum) on 16 vCPUs, summing to 10 min.", "Together these used 18 vCPU-hours.", "These runs were for 3 cuts of its faces together."]}}